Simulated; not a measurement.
{"formula": "SiC", "space_group": "R3m", "property": "Seebeck coefficient against doping and temperature", "of": {"carriers": "holes"}, "method": {"name": "Boltzmann equation at a constant relaxation time, on HSE06's bands with spin–orbit coupling, as our own script fitted them to its levels and r²SCAN's", "program": "The DFT code and BoltzTraP2 26.3.1", "known_error": "In our only tests with gaps over 1 eV in r²SCAN, on three oxides and TiCoSb, whose gaps reach 2.2 eV, it fell short of all 14 measured coefficients, typically by a third. Our checks add no k-points between the lines that a note describes, so a value can occasionally be off by several times what they show, above all where many bands cross near an edge, as in a supercell."}, "notes": ["Each mass is that of one parabolic band with as many holes and the same conductivity or Seebeck coefficient.", "The values without an axis are for grains of all orientations side by side.", "While one sign of carrier conducts, the coefficient depends on how the relaxation time changes with energy, and not on its length. The second set of values has scattering in proportion to the density of states, which in doped crystals missed measurements by more, nearly always falling short, and sometimes had the wrong sign.", "The highest power factor is sought among the dopings of 10¹⁷ to 10²¹ per cm³ that give the coefficient the carriers' own sign, and leave the Fermi level within 0.5 eV of the gap.", "Doping only moves the Fermi level in the static crystal's bands, which is crude at 10²¹ per cm³. Phonon drag and polarons are left out, and whether the crystal can be so doped or so heated isn't calculated.", "The remaining notes are on the crystal's structure and ground state.", "The gap in r²SCAN is typically 20 to 30% too narrow, by our tests."], "structure": {"cell": {"a": 3.078, "c": 128.413}, "sites": [["Si", "3a", 0, 0, 0], ["Si", "3a", 0, 0, 0.0392], ["Si", "3a", 0, 0, 0.0785], ["Si", "3a", 0, 0, 0.1569], ["Si", "3a", 0, 0, 0.1961], ["Si", "3a", 0, 0, 0.2745], ["Si", "3a", 0, 0, 0.3137], ["Si", "3a", 0, 0, 0.3922], ["Si", "3a", 0, 0, 0.451], ["Si", "3a", 0, 0, 0.5098], ["Si", "3a", 0, 0, 0.5686], ["Si", "3a", 0, 0, 0.6275], ["Si", "3a", 0, 0, 0.6863], ["Si", "3a", 0, 0, 0.7647], ["Si", "3a", 0, 0, 0.804], ["Si", "3a", 0, 0, 0.8824], ["Si", "3a", 0, 0, 0.9216], ["C", "3a", 0, 0, 0.0147], ["C", "3a", 0, 0, 0.0539], ["C", "3a", 0, 0, 0.0932], ["C", "3a", 0, 0, 0.1716], ["C", "3a", 0, 0, 0.2108], ["C", "3a", 0, 0, 0.2892], ["C", "3a", 0, 0, 0.3285], ["C", "3a", 0, 0, 0.4069], ["C", "3a", 0, 0, 0.4658], ["C", "3a", 0, 0, 0.5246], ["C", "3a", 0, 0, 0.5834], ["C", "3a", 0, 0, 0.6422], ["C", "3a", 0, 0, 0.701], ["C", "3a", 0, 0, 0.7794], ["C", "3a", 0, 0, 0.8187], ["C", "3a", 0, 0, 0.8971], ["C", "3a", 0, 0, 0.9363]], "relaxed_in": "r²SCAN", "starting_structure": "a calculated one from the Materials Project"}, "values": {"net_doping_per_cm3": [1e+18, 1e+19, 1e+20, 1e+21], "seebeck_coefficient_microvolt_per_K": {"300 K": [600, 402, 208, 69], "600 K": [687, 489, 293, 121], "900 K": [739, 541, 344, 160]}, "seebeck_coefficient_with_scattering_by_density_of_states_microvolt_per_K": {"300 K": [549, 351, 162, 49], "600 K": [635, 437, 244, 90], "900 K": [690, 492, 297, 124]}, "seebeck_coefficient_by_axis_microvolt_per_K": {"a": {"300 K": [597, 399, 205, 70], "600 K": [686, 488, 293, 123], "900 K": [741, 543, 346, 163]}, "c": {"300 K": [null, null, null, null], "600 K": [null, null, null, null], "900 K": [null, null, null, null]}}, "conductivity_over_relaxation_time_1e18_per_ohm_m_s": {"300 K": [null, null, null, null], "600 K": [null, null, null, null], "900 K": [null, null, null, null]}, "conductivity_over_relaxation_time_by_axis_1e18_per_ohm_m_s": {"a": {"300 K": [0.023, 0.23, 2.4, 22], "600 K": [0.023, 0.23, 2.3, 22], "900 K": [0.022, 0.22, 2.2, 22]}, "c": {"300 K": [null, null, null, null], "600 K": [null, null, null, null], "900 K": [null, null, null, null]}}, "fermi_level_below_the_valence_band_top_eV": {"300 K": [-0.11, -0.05, 0.02, 0.16], "600 K": [-0.28, -0.16, -0.03, 0.15], "900 K": [-0.47, -0.29, -0.1, 0.12]}, "conductivity_mass_in_electron_masses": {"300 K": [null, null, null, null], "600 K": [null, null, null, null], "900 K": [null, null, null, null]}, "seebeck_mass_in_electron_masses": {"300 K": [2.3, 2.3, 2.2, 2.4], "600 K": [2.2, 2.2, 2.2, 2.3], "900 K": [2.2, 2.2, 2.2, 2.2]}, "highest_power_factor_over_relaxation_time_1e10_W_per_m_K2_s": {"300 K": null, "600 K": null, "900 K": null}, "doping_at_that_power_factor_per_cm3": {"300 K": null, "600 K": null, "900 K": null}, "seebeck_coefficient_at_that_power_factor_microvolt_per_K": {"300 K": null, "600 K": null, "900 K": null}, "gap_of_these_bands_eV": 2.88}, "ground_state": {"method": "r²SCAN", "program": "dft", "energy_above_hull_meV_per_atom": 0, "magnetic_order": "none"}, "notes_on_the_results": {"notes": ["The bands are r²SCAN's, corrected by a fit to HSE06's own levels at 38 k-points. Near the edges the fit misses a point that is left out of it by about 1 meV, on average.", "The bands have a gap of 2.88 eV, against a gap of 2.35 eV in r²SCAN with spin–orbit coupling.", "The sums count the calculated bands' states within 1.2 eV of the band edges, with BoltzTraP2's limit on the Fermi function's argument (fd._FD_XMAX) set to 60. For the second set, our script finds the mean squared velocity at each energy in bins of 0.005 meV, on up to eight randomly shifted k-meshes.", "BoltzTraP2 interpolated the bands from 431 k-points that symmetry leaves distinct, and misses further points near the edges by about 4 meV. The crystal's lattice planes lie up to 42.8 Å apart, so each k-point near a band edge was put on a line of 16 across the zone, at right angles to those planes. As a check, the sums were repeated with lines of half as many, and with a Fourier series that is smoother from one line to the next, each time with other random shifts. That changes the given tables of Seebeck coefficients and conductivities by 5% or less, with a coefficient's size taken as at least 86 μV/K and at most 500. Any that it changes by over 5%, or doesn't give, is null, as is an axis's coefficient wherever its conductivity is. So is any mass or power factor that rests on one, or itself changes by over 10%, or whose best doping isn't settled."]}, "run_times": {"this_property": ["r²SCAN+SOC single point with band energies, 4 runs (34 atoms, 64 k-points): from 20 s (bands at 8 k-points) to 68 s (bands at 66 k-points) on 16 vCPUs (AMD EPYC), summing to 2.7 min.", "Gaussian-process model of a hybrid's correction to the bands, 3 runs: 1 s each on 4 vCPUs (AMD EPYC), summing to 3 s.", "HSE06+SOC single point with band energies, 5 runs (34 atoms, 49 k-points, bands at 6 k-points, light settings): 3.7 to 4.2 min each on 32 vCPUs (AMD EPYC), summing to 20 min.", "r²SCAN+SOC single point with band energies, 4 runs (34 atoms, 64 k-points, bands at 91 k-points): 4.5 to 6.8 min each on 16 vCPUs (Intel Xeon), summing to 21 min.", "BoltzTraP2, band interpolation and Boltzmann transport (34 atoms, 82 bands, 431 irreducible k-points): 13 min on 16 vCPUs (AMD EPYC).", "BoltzTraP2, band interpolation and Boltzmann transport, 2 runs (34 atoms, 82 bands): 2.6 min (223 irreducible k-points) and 12 min (431 irreducible k-points) on 4 vCPUs (AMD EPYC).", "Together these used 21 vCPU-hours."]}}